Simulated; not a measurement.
{"formula": "CdC2O4", "space_group": "P2_1/c", "property": "band gap", "method": {"name": "HSE06, without phonons or spin–orbit coupling, but for the values that name the coupling", "program": "dft"}, "notes": ["HSE06's band edges were sought on its k-mesh, at points where the ground state's bands lie at or near their edges, and where its own levels pointed to a narrower gap. So a place that symmetry doesn't fix is usually taken from those bands, and is only rough.", "Coordinates of k are in the reciprocal axes of the conventional cell."], "values": {"band_gap_eV": 5.13, "gap_type": "indirect", "valence_top_at": "near k = (0.33, 0.33, −0.33)", "conduction_bottom_at": "zone-boundary point k = (0.5, 0, 0)", "least_direct_gap_eV": 5.21, "least_direct_gap_at": "Γ", "band_gap_with_spin_orbit_eV": 5.12}, "structure": {"cell": {"a": 5.829, "b": 5.295, "c": 6.356, "beta": 122.77}, "sites": [["Cd", "2a", 0, 0, 0], ["C", "4e", 0.4552, 0.1209, 0.5382], ["O", "4e", 0.2121, 0.1941, 0.3909], ["O", "4e", 0.3741, 0.7284, 0.7625]], "relaxed_in": "r²SCAN", "starting_structure": "a measured one from the Crystallography Open Database"}, "ground_state": {"method": "r²SCAN", "program": "dft", "energy_above_hull_meV_per_atom": 86, "band_gap_eV": 3.83, "magnetic_order": "none"}, "notes_on_the_results": {"notes": ["The gap with spin–orbit coupling is HSE06's, less the 0.01 eV that the coupling takes from the gap in r²SCAN on this structure."], "on_the_method": {"known_error": "In our tests on crystals other than halides to which it gave 4 to 6 eV, HSE06 missed 14 measured band gaps by 0.4 eV on average, nearly always too narrow, and 28 edges of absorption by as much, either way."}}, "run_times": {"this_property": ["HSE06 single point with band energies (14 atoms, 36 k-points, bands at 10 k-points): 20 s on 16 vCPUs (AMD EPYC).", "r²SCAN+SOC single point with band energies (14 atoms, 64 k-points, with a search for the band edges over many further k-points): 13 s on 16 vCPUs (AMD EPYC).", "Together these used 8.8 vCPU-minutes.", "Of these, the runs added for a study of the band edges with spin–orbit coupling (methods run: r²SCAN+SOC) used 3.5 vCPU-minutes.", "A calculation may also rest on runs that weren't added for it."]}}